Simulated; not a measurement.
{"formula": "Ba2Fe(BO3)2", "space_group": "P-1", "property": "refractive index and optical absorption", "method": {"name": "r²SCAN+U by independent particles, moved to HSE06's gap, without excitons, local fields, phonons or spin–orbit coupling", "program": "dft", "known_error": "We have no test on magnets, and in our tests on 54 other crystals with direct gaps over 1.2 eV, it missed the refractive index measured below the gap by 3% on average."}, "notes": ["In a magnet one shift for all transitions is crude, and those within an ion's own shell, which colour many such crystals, are missing.", "The onsets share the error of HSE06's gap. In our tests on 44 magnetic insulators of 3d metals, HSE06 missed the measured gap, mostly an edge of absorption, by 0.7 eV on average, and was usually too wide.", "The remaining notes are on the crystal's structure and ground state.", "In our tests on oxides, the gap in r²SCAN with a U missed measured ones by 0.5 eV on average, and was about as often too wide as too narrow.", "r²SCAN+U can choose the wrong magnetic order, or give one to a crystal that really has none."], "caution": "The crystal's structure or ground state is in some doubt; see the notes after the results.", "structure": {"cell": {"a": 5.308, "b": 5.427, "c": 6.29, "alpha": 113.44, "beta": 91.01, "gamma": 118.65}, "sites": [["Ba", "2i", 0.2146, 0.4286, 0.6799], ["Fe", "1a", 0, 0, 0], ["B", "2i", 0.4258, 0.8576, 0.2317], ["O", "2i", 0.2703, 0.9798, 0.7401], ["O", "2i", 0.2711, 0.5467, 0.189], ["O", "2i", 0.2757, 0.0129, 0.2421]], "relaxed_in": "r²SCAN+U (U = 2.5 eV on Fe)", "starting_structure": "a calculated one from the Alexandria database"}, "values": {"refractive_index_at_long_wavelengths": 1.84, "electronic_permittivity": 3.37, "refractive_index_at_589_nm": 1.86, "refractive_index_at_589_nm_by_polarisation": {"nearly perpendicular to the ab plane": 1.8, "at 51° from b": 1.89, "at 22° from a": 1.89}, "birefringence_at_long_wavelengths": 0.081, "birefringence_at_589_nm": 0.086, "abbe_number": 49, "onset_of_direct_absorption_at_1_per_μm_eV": 5.35, "onset_above_band_gap_eV": 1.29, "onset_of_direct_absorption_at_10_per_μm_eV": 5.9, "direct_absorption_at_589_nm_per_μm": 0, "efficiency_of_an_ideal_solar_cell_0.5_μm_thick_by_direct_absorption_percent": 0.0}, "ground_state": {"method": "r²SCAN+U", "program": "dft", "energy_above_hull_meV_per_atom": 0, "magnetic_order": "antiferromagnetic"}, "notes_on_the_results": {"notes": ["Every transition is moved up by 0.71 eV, which makes the least direct gap 4.18 eV, as in HSE06. The band gap in HSE06 is 4.06 eV, and without phonons nothing is absorbed between the two.", "The transition across r²SCAN+U's least direct gap is forbidden or nearly so: its Kane energy 2|p|²/m is under 0.01 eV. No transition at that point up to 3.0 eV higher has a mean Kane energy of 1 eV.", "Direct absorption that is under 1 per μm, but can still matter in a thick piece, begins at the least direct gap of 4.18 eV.", "Some polarisation reaches 1 per μm at 5.26 eV, and at 5.77 eV all of them do, a spread of 0.51 eV. The first polarisation lies at 27° from b and the last at 28° from c, 78° apart. In between, the strongest absorption falls back to 1.7 per μm, at 5.62 eV.", "Up to 11 eV, the mean ε₂, smoothed by 0.1 eV, has peaks of 0.77 at 6.0 eV, 3.9 at 8.7 eV and 4.0 at 10.3 eV.", "The remaining notes are on the crystal's structure and ground state.", "The lowest calculated mixture of competing phases rests on the fitted energy of Fe, with which that metal's compounds are usually off by 0.1 eV for each of its atoms, and seldom by over 0.3. Alloys and other metal-rich compounds of Fe are left out in r²SCAN+U, and one of them might lower the mixture."]}, "run_times": {"this_property": ["HSE06 single point with band energies (22 atoms, 18 k-points, bands at 8 k-points, spin-polarised): 54 s on 16 vCPUs (AMD EPYC).", "r²SCAN+U single point with independent-particle optics (22 atoms, 168 k-points, 171 bands, k·p interpolation between the k-points, spin-polarised): 2.5 min on 16 vCPUs (AMD EPYC).", "r²SCAN+U single point with independent-particle optics (22 atoms, 168 k-points, 1 k-point for the optics, 64 empty bands, spin-polarised): 54 s on 16 vCPUs (AMD EPYC).", "Together these used 68 vCPU-minutes."]}}